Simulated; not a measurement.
{"formula": "SrAuSb", "space_group": "P6_3/mmc", "property": "Bader charges", "method": {"name": "r²SCAN+rVV10, with Bader's analysis of the density", "program": "our DFT code", "known_error": "In our tests on over 100 crystals, our DFT code's and VASP's mean charges of an element differed by 0.01 e in the median, and by about 0.3 e at most, in perchlorates, where our DFT code's match a calculation with all the electrons."}, "notes": ["A Bader charge is not an oxidation state: in a salt it's usually smaller, and in an alloy it also counts how the atoms share the space.", "Our own script averages the atoms' charges, and gives any maximum of the density on a bond between two like atoms of a non-metal or metalloid to those atoms.", "Electrons between the atoms, as in an electride, count as an atom's unless the density has a maximum there.", "The values leave out spin–orbit coupling."], "caution": "The crystal's structure or ground state is in some doubt; see the notes after the results.", "structure": {"cell": {"a": 4.7, "c": 8.681}, "sites": [["Sr", "2a", 0, 0, 0], ["Au", "2c", "1/3", "2/3", 0.25], ["Sb", "2d", "1/3", "2/3", 0.75]], "relaxed_in": "r²SCAN+rVV10", "starting_structure": "a calculated one from the Open Quantum Materials Database"}, "values": {"mean_charges_e": {"Sr": 1.46, "Au": -0.89, "Sb": -0.57}, "mean_basin_volumes_Å3": {"Sr": 19.6, "Au": 29.9, "Sb": 33.6}}, "ground_state": {"method": "r²SCAN+rVV10", "program": "our DFT code", "energy_above_hull_meV_per_atom": 0, "magnetic_order": "none"}, "notes_on_the_results": {"notes": ["The remaining notes are on the crystal's structure and ground state.", "Learned potentials relaxed some other structures of this formula and put them higher, and DFT didn't calculate them, so one may still be lower."]}, "run_times": {"this_property": ["Our DFT code, r²SCAN+rVV10 single point with Bader charges (6 atoms, 726 k-points): 18 s on 4 vCPUs (AMD EPYC)."]}}